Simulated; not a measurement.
{"formula": "BaTiO3", "space_group": "P4mm", "property": "a dopant's or impurity's charge states, levels and formation energy", "of": {"defect": "In on Ti's site"}, "series": ["Guests on Ti's site in BaTiO3 (P4mm)", "In on Ti's site in different crystals"], "results": {"r²SCAN": {"method": {"name": "r²SCAN supercell at one k-point, searched from several starting structures in PBEsol, corrected for its size, and set against HSE06's band edges, with the energies of the states that are stable or nearly so from a larger supercell of 130 atoms", "program": "VASP 6.6.1 for the supercells and the alignment of the band edges, and our DFT code for the host's permittivities, gap in HSE06 and competing phases, with our own scripts for the search, the relaxations and the size correction", "known_error": "As it's run here, 23 levels of single acceptors were 0.20 eV from measured ones on average, or 48% of their mean depth, and mostly too deep. It gave no value for 1 more, which may be the harder ones. The tests of the method as it's run here weren't blind: the calculation, and our rules for which values count, were refined after results on those cases had been seen, though nothing was fitted to them. With earlier builds and no larger supercell, a blind test missed our pass mark on 15 acceptors, whose depths were 0.20 eV from measured ones on average (75% of the mean depth), and mostly too large. Localised holes have come out as much as 0.8 eV too deep, which for Zn in Ga₂O₃ was 108% of the measured depth. Formation energies were checked only for 8 interstitial 3d metals in Si, and were 0.43 eV (16%) from measured ones on average, and mostly too low.", "formation_energies": "They are VASP's, all raised by 0.03 eV, which is our DFT code's difference from it on single points at a charge of −1, each with its own elements. That is because VASP's PAW files here are lighter."}, "values": {"host_band_gap_in_HSE06_eV": 3.31, "stable_charges": [1, 0, -1], "transition_levels": [{"charges": "+1/0", "above_valence_band_eV": null, "below_conduction_band_eV": null}, {"charges": "0/-1", "above_valence_band_eV": null, "below_conduction_band_eV": null}], "formation_energy_with_fermi_level_at_valence_band_top_eV": {"+1": 1.0, "0": null, "-1": 1.33}, "formation_energy_with_fermi_level_in_mid_gap_eV": -0.32, "growth_for_these_energies": {"favours_the_defect": "most", "chemical_potentials_from_elements_at_0_K_eV": {"In": -2.98, "Ti": -8.88}, "in_equilibrium_with": ["O₂ gas at 1000 K and 1 bar", "solid In₂O₃ from the Materials Project", "solid Ba₂TiO₄ from the Materials Project"]}, "unpaired_electrons": {"+1": 0, "0": 1, "-1": 0}, "further_charges_may_be_stable": true}, "bader_charges": {"method": "Bader's partition of r²SCAN's density in our DFT code, on VASP's structures and spins, in units of e. They are usually much smaller than formal charges.", "by_the_cell's_charge": {"+1": {"guest": 1.97, "atom_that_it_replaces": 2.3, "nearest_neighbours": [{"element": "O", "count": 6, "mean_charge": -1.21, "in_the_perfect_crystal": -1.29}]}, "−1": {"guest": 1.97, "atom_that_it_replaces": 2.3, "nearest_neighbours": [{"element": "O", "count": 6, "mean_charge": -1.31, "in_the_perfect_crystal": -1.29}]}}}, "second_code": {"method": "Our DFT code repeated the stable states in r²SCAN as single points on VASP's structures and spins, with its own PAW files and its own energies of the elements. It then searched each for a lower electronic state, with the spin free and the atoms held. The structures, the band edges, any change in a larger supercell and any hydrogen-like estimate are taken from the first calculation, so those aren't checked. For a localised carrier only the closed shell at its structure was repeated, since its energy is taken from that.", "formation_energy_from_the_elements_in_mid_gap": {"VASP_eV": 5.55, "dft_eV": 5.57, "difference_as_percent": 0.5}, "search_by_charge": {"+1": "It found no state more than 0.05 eV lower.", "−1": "It found no state more than 0.05 eV lower."}}}, "HSE06": {"method": {"name": "HSE06 supercell at one k-point, with the atoms relaxed from where r²SCAN left them after a search in PBEsol, and corrected for its size, with r²SCAN's changes of energy in a larger supercell of 130 atoms", "program": "Our DFT code, after the semilocal runs in VASP 6.6.1, with our own scripts for the search, the relaxations and the size correction", "known_error": "As it's run here, 22 levels of single acceptors were 0.12 eV from measured ones on average, or 29% of their mean depth. It gave no value for 2 more, which may be the harder ones. The tests of the method as it's run here weren't blind: the calculation, and our rules for which values count, were refined after results on those cases had been seen, though nothing was fitted to them. It usually binds a localised hole less deeply than the study in r²SCAN does."}, "values": {"host_band_gap_eV": 3.35, "stable_charges": null, "transition_levels": [{"charges": "+1/-1", "above_valence_band_eV": null, "below_conduction_band_eV": null}]}}, "DD-RSH-CAM": {"method": {"name": "DD-RSH-CAM supercell at one k-point, with the atoms relaxed from where r²SCAN left them after a search in PBEsol, and corrected for its size, with r²SCAN's changes of energy in a larger supercell of 130 atoms", "program": "Our DFT code, after the semilocal runs in VASP 6.6.1, with our own scripts for the search, the relaxations and the size correction", "known_error": "As it's run here, 20 levels of single acceptors were 0.53 eV from measured ones on average, or 122% of their mean depth, and mostly too deep. We count that as a miss. It gave no value for 4 more, which may be the harder ones. The tests of the method as it's run here weren't blind: the calculation, and our rules for which values count, were refined after results on those cases had been seen, though nothing was fitted to them. Localised holes have come out over 1 eV too deep, which for Li in MgO is over 150% of the measured depth."}, "values": {"host_band_gap_eV": 4.31, "stable_charges": null, "transition_levels": [{"charges": "+1/0", "above_valence_band_eV": null, "below_conduction_band_eV": null}, {"charges": "0/-1", "above_valence_band_eV": null, "below_conduction_band_eV": null}]}}}, "formation_energy_from_the_elements_in_mid_gap": {"about": "The guest comes from its element at 0 K, and any atom that it replaces returns to its own, so no compound limits their chemical potentials. The Fermi level is in the middle of HSE06's gap, and each method has its own lowest charge there. The elements have r²SCAN's structures and magnetic orders in each method, but for weak moments and moves worth under 0.05 eV, and any change that r²SCAN found in a larger supercell is added in each. Unless it's noted otherwise, the r²SCAN and rev-vdW-DF2 values are VASP's, shifted by our DFT code's difference from it on single points in r²SCAN. The HSE06 value comes from the same code and supercells as its levels, with no dispersion forces. The rev-vdW-DF2 value comes from single points in VASP on r²SCAN's structures and spins, at each charge within 0.5 eV of the lowest in r²SCAN. HSE06's and rev-vdW-DF2's formation energies haven't been checked against measurements. HSE06's value rests on elemental Ti, and a hybrid is poorly suited to a metal with partly filled d bands.", "r²SCAN": {"program": "VASP, shifted towards our DFT code", "charge": -1, "energy_eV": 5.57}, "HSE06": {"program": "our DFT code", "charge": -1, "energy_eV": 5.7, "by_charge_with_fermi_level_at_valence_band_top_eV": {"−1": 7.37}}, "rev-vdW-DF2": {"program": "VASP, shifted towards our DFT code", "charge": -1, "energy_eV": 5.68}, "agreement": {"on_the_sign": "they agree", "spread_eV": 0.13, "spread_as_percent_of_the_mean_size": 2}}, "explaining_quantities": {"about": "These are for the first supercell, and the charges that came out stable, except those whose energy is only an estimate. Each functional relaxes from the last one's structure, and stops once it's predicted to gain under 8 meV more (16 in r²SCAN, after its first step), so distances may be a few hundredths of an Å off its own minimum, or still the last one's. One k-point can split bonds that should be equal, by as much as 6% for a soft centre in a narrow gap, and so a splitting of that size doesn't show a real distortion. A guest's move off its site may be false too. Orbitals are Kohn–Sham ones at the supercell's one k-point, which misses the band edges, and count from that functional's own valence-band top with no correction for the cell's charge, so they aren't transition levels. The nearest atoms needn't all be bonded.", "host_band_edges_on_r²SCAN's_structure_with_the_mean_potentials_aligned": {"r²SCAN": {"valence_band_top_eV": 0.0, "conduction_band_bottom_eV": 2.18}, "HSE06": {"valence_band_top_eV": -0.72, "conduction_band_bottom_eV": 2.58}}, "r²SCAN": {"moments_and_shares": "within VASP's atomic spheres", "nearest_atoms_of_the_replaced_atom_Å": {"O": [1.85, 1.99, 1.99, 1.99, 2.0, 2.27]}, "by_charge": {"+1": {"nearest_atoms_Å": {"O": [2.13, 2.19, 2.36]}, "guest_off_its_site_Å": 0.05, "largest_move_of_a_host_atom_Å": 0.72, "the_cell's_moment_μB": 0, "highest_filled_orbital": {"eV": -0.2, "percent_on_the_guest": 0}, "lowest_empty_orbital": {"eV": 2.54, "percent_on_the_guest": 5}}, "0": {"is_settled": false, "nearest_atoms_Å": {"O": [2.11, 2.11, 2.13, 2.14, 2.16, 2.22]}, "guest_off_its_site_Å": 0.09, "largest_move_of_a_host_atom_Å": 0.23, "percent_of_the_trapped_carrier_on_the_guest": 0}, "-1": {"nearest_atoms_Å": {"O": [2.11, 2.11, 2.11, 2.12, 2.15, 2.22]}, "guest_off_its_site_Å": 0.09, "largest_move_of_a_host_atom_Å": 0.22, "the_cell's_moment_μB": 0, "highest_filled_orbital": {"eV": -0.29, "percent_on_the_guest": 0}, "lowest_empty_orbital": {"eV": 2.62, "percent_on_the_guest": 0}}}}, "HSE06": {"moments_and_shares": "Hirshfeld's and Voronoi's, in our DFT code", "nearest_atoms_of_the_replaced_atom_Å": {"O": [1.8, 1.98, 1.99, 2.0, 2.0]}, "by_charge": {"+1": {"is_settled": false, "nearest_atoms_Å": {"O": [2.1, 2.11, 2.12, 2.2, 2.34]}, "guest_off_its_site_Å": 0.07, "largest_move_of_a_host_atom_Å": 0.85, "the_cell's_moment_μB": 0, "highest_filled_orbital": {"eV": -0.32, "percent_on_the_guest": 0}, "lowest_empty_orbital": {"eV": 3.92, "percent_on_the_guest": 0}}, "-1": {"is_settled": false, "nearest_atoms_Å": {"O": [2.13, 2.13, 2.13, 2.13, 2.15, 2.24]}, "guest_off_its_site_Å": 0.09, "largest_move_of_a_host_atom_Å": 0.26, "the_cell's_moment_μB": 0, "highest_filled_orbital": {"eV": -0.31, "percent_on_the_guest": 0}, "lowest_empty_orbital": {"eV": 3.84, "percent_on_the_guest": 0}}}}, "DD-RSH-CAM": {"moments_and_shares": "Hirshfeld's and Voronoi's, in our DFT code", "nearest_atoms_of_the_replaced_atom_Å": {"O": [1.78, 1.98, 1.99, 2.0, 2.01]}, "by_charge": {"+1": {"is_settled": false, "nearest_atoms_Å": {"O": [2.11, 2.12, 2.13, 2.21, 2.33]}, "guest_off_its_site_Å": 0.08, "largest_move_of_a_host_atom_Å": 0.94, "the_cell's_moment_μB": 0, "highest_filled_orbital": {"eV": -0.32, "percent_on_the_guest": 0}, "lowest_empty_orbital": {"eV": 4.92, "percent_on_the_guest": 0}}, "0": {"is_settled": false, "nearest_atoms_Å": {"O": [2.12, 2.13, 2.14, 2.15, 2.16, 2.25]}, "guest_off_its_site_Å": 0.09, "largest_move_of_a_host_atom_Å": 0.28, "the_cell's_moment_μB": 1, "moment_on_the_guest_μB": 0.0, "highest_filled_orbital": {"eV": -0.39, "percent_on_the_guest": 0}, "lowest_empty_orbital": {"eV": 2.64, "percent_on_the_guest": 0}}, "-1": {"is_settled": false, "nearest_atoms_Å": {"O": [2.12, 2.13, 2.13, 2.13, 2.14, 2.24]}, "guest_off_its_site_Å": 0.1, "largest_move_of_a_host_atom_Å": 0.25, "the_cell's_moment_μB": 0, "highest_filled_orbital": {"eV": -0.31, "percent_on_the_guest": 0}, "lowest_empty_orbital": {"eV": 4.82, "percent_on_the_guest": 0}}}}}, "structure": {"host": {"relaxed_in": "r²SCAN", "relaxed_by": "our DFT code", "cell": {"a": 3.972, "c": 4.113}, "sites": [["Ba", "1a", 0, 0, 0], ["Ti", "1b", 0.5, 0.5, 0.4818], ["O", "1b", 0.5, 0.5, 0.0394], ["O", "2c", 0.5, 0, 0.5223]], "starting_structure": "a measured one from the Crystallography Open Database"}, "defect_in_r²SCAN": {"supercell_vectors_Å": [[-3.972, -7.944, -4.113], [3.972, -7.944, 4.113], [-7.944, 3.972, 4.113]], "the_16_nearest_atoms_from_the_guest_by_charge_Å": {"+1": [["O", 2.09, -0.07, 0.09], ["O", 0.02, 2.09, 0.13], ["O", -2.09, -0.09, 0.12], ["O", 0.0, -0.02, -2.13], ["O", 0.01, -0.12, 2.19], ["O", -0.01, -2.34, -0.37], ["Ba", -1.95, 1.92, -1.96], ["Ba", 1.95, 1.96, -2.04], ["Ba", 1.97, 1.99, 2.11], ["Ba", -1.99, 1.97, 2.11], ["Ba", 2.07, -1.96, -2.07], ["Ba", -2.09, -1.96, -2.07], ["Ba", 2.03, -2.03, 2.12], ["Ba", -2.08, -2.03, 2.15], ["O", 0.0, -3.4, -1.46], ["Ti", -0.02, 3.95, -0.04]], "0, not settled": [["O", 0.02, -2.11, 0.08], ["O", 0.0, 2.11, 0.08], ["O", -2.13, -0.01, 0.07], ["O", 2.14, 0.09, 0.07], ["O", 0.0, -0.01, -2.16], ["O", -0.01, -0.01, 2.22], ["Ba", -1.99, 1.98, 2.04], ["Ba", 1.96, -2.0, -2.08], ["Ba", 1.97, 1.99, -2.09], ["Ba", -2.0, -1.98, -2.06], ["Ba", -2.01, 1.98, -2.06], ["Ba", 1.98, -2.0, 2.07], ["Ba", 1.97, 2.0, 2.1], ["Ba", -2.01, -2.01, 2.06], ["Ti", -0.04, 3.97, -0.09], ["Ti", -3.99, -0.01, -0.09]], "-1": [["O", -2.11, 0.0, 0.08], ["O", 2.11, 0.0, 0.07], ["O", 0.0, -2.11, 0.07], ["O", 0.01, 2.11, 0.08], ["O", 0.01, 0.0, -2.15], ["O", 0.0, 0.0, 2.22], ["Ba", -1.98, 1.98, -2.07], ["Ba", -1.98, -1.98, -2.07], ["Ba", 1.98, 1.98, -2.07], ["Ba", 1.98, -1.98, -2.07], ["Ba", -1.99, 2.0, 2.06], ["Ba", 2.0, -1.99, 2.06], ["Ba", 2.0, 2.0, 2.06], ["Ba", -2.01, -2.01, 2.06], ["Ti", 0.0, -3.99, -0.09], ["Ti", 3.99, 0.0, -0.09]]}}}, "notes": {"on all the methods": ["By its imaginary polar vibration the perfect crystal would distort at 0 K, and these numbers are for the undistorted form.", "Charges from +1 to −1 were calculated, in a supercell of 60 atoms whose images lie 9.8 Å apart. There, at one mean-value k-point, away from Γ, VASP relaxed 25 defect structures with PBEsol, and then, with r²SCAN, the best at each charge that the defect held. A relaxation stops, often at its first step in the second functional, once it is predicted to gain under 4 meV more in the first or 8 meV in the second (16 after its first step), and that gain is counted. One that runs out of steps may have up to 50 meV left. The size correction (after Kumagai and Oba) uses a static permittivity taken as 21 to over 200 by axis. In our DFT code's perturbation theory with r²SCAN a polar vibration is imaginary, at 130i cm⁻¹, so the crystal has no static permittivity of its own, and that vibration is taken as real and very soft. Of the structures in PBEsol, 4 began from random distortions, at a charge of −1. Where PBEsol left other forms near the best there, the lowest few were relaxed in r²SCAN too. Last, at +1, seven in PBEsol began with two of the host's O atoms joined, which led to a lower state at a charge of +1. That stage, with its finds carried to nearby charges, lowered the first supercell's own state by 0.92 eV at +1.", "This In has no valence electron left to give once the defect's charge is −1, so at +1 the further holes are on the host's atoms.", "Only the nearest neighbours are listed, so longer bonds may be left out.", "Every value leaves out spin–orbit coupling, which in r²SCAN hardly changes the host's gap.", "The host was relaxed with its symmetry kept. On a coarser k-mesh that both codes took, VASP's gap with the supercell's PAW files differs from our DFT code's in HSE06 by −0.095 eV (−2.9%), and in DD-RSH-CAM by −0.104 eV (−2.4%). The conduction-band bottom is set by our DFT code's gap, so depths below it from VASP's cells would change by as much against VASP's own.", "DD-RSH-CAM's share of exact exchange comes from the electronic permittivity in r²SCAN, and wasn't made self-consistent. Fitted to the screening in the random-phase approximation on r²SCAN's bands, its inverse range is 1.45 Å⁻¹.", "The search can still miss a lower structure. In 91 settled defects of a random sample, twelve further random starting structures at each charge that they held lowered the least energy at some Fermi level by over 0.1 eV in 11, in r²SCAN's first supercell. The median of those falls was 0.4 eV (17% of the gap), and the largest 1.9 eV. Counting unstable charges too, 27 of 424 states fell by over 0.1 eV. This record's values include no such further random structures.", "To scale any error here, 0.1 eV is 3% of this crystal's gap in HSE06. The tests and other runs of ours that the methods' notes cite mostly used earlier builds of the programs."], "on r²SCAN": ["Aligned by the mean electrostatic potential, HSE06's valence-band top lies 0.73 eV below r²SCAN's, and its conduction-band bottom 0.40 eV above r²SCAN's, whose gap is 2.18 eV with the supercell's settings. Unless it is said below, a deep level stays put while those edges move, so its depth changes by that edge's shift.", "With r²SCAN, VASP also relaxed the states that are stable or nearly so in a larger supercell, of 130 atoms whose images lie 12.6 Å apart, and corrected them likewise. That changed their energies by −0.05 eV at +1, −0.04 eV at 0 with the hole trapped and +0.03 eV at −1. The results include those changes, while the structures and the relaxation that follows a capture are the first cell's. Any other charge takes the change of the nearest one that was repeated without a trapped carrier. Counting from the valence-band top, the first cell alone gave (+1/0) unsettled at 0.01 eV; (0/−1) at 0.24 eV. Not all of that is settled.", "The charges' crossing (+1/−1) lies 0.16 eV above the valence-band top.", "At a charge of −1, it has 6 O at 2.11 to 2.22 Å, where Ti had 6 O at 1.82 to 2.29 Å. At a charge of 0 the defect has the localised hole. 55% of its orbital is on one O, with 22% in all on two more O nearby. The first O's 2 bonds to Ti, of 1.99 Å, lengthen by between 0.07 and 0.13 Å, and its 4 bonds to Ba, of 2.80 to 2.93 Å, lengthen by 0.02 Å.", "The following capture's numbers are only for information, and aren't settled, since the energy of one of its two charges isn't. At a charge of 0 the defect can capture an electron from the conduction-band bottom, which frees 2.99 eV. The atoms then move, by 1.6 amu^½ Å in mass-weighted distance, and give 0.78 eV to phonons, so the emission peaks at 2.21 eV. Of that relaxation, 0.28 eV is the correction for the cell's size, mostly for the ions' polarisation beyond it. The motion and its forces are only those within the cell. By the forces that set off that motion, the phonons' mean energy is 59 meV, and so the Huang–Rhys factor is 13. That makes the band 0.50 eV wide at half its height in the cold, and 0.56 eV at 300 K. The two states' parabolas cross 1.6 eV up, which is the classical barrier to capture without light. Any error in HSE06's gap passes into these energies.", "A hole traps itself beside it by 0.32 eV, and in the perfect crystal by perhaps 0.20 eV, so the defect hardly binds it, and the energy and levels at a charge of 0 aren't counted.", "These numbers aren't settled, and are only for information. With the Fermi level at the valence-band top, the formation energy came out at 1.01 eV at a charge of 0. A localised carrier's energy is from an orbital of the distorted cell without it, and moves with its band edge from r²SCAN to HSE06. Counted from the valence-band top, the runs put the level (+1/0) at 0.01 eV and the level (0/−1) at 0.32 eV.", "O₂ is taken as no richer than at 1000 K and 1 bar, and all else is at 0 K. With the Fermi level less than 1.98 eV below the conduction-band bottom its energy is below zero, so it would form until it had pushed the Fermi level back.", "In such a compound of Ti, HSE06's gap may be too wide as well as too narrow, and the levels' depths err with it. The edges' error also passes into the formation energies of charged states, and of those with a shallow or localised carrier.", "The search didn't go past a charge of +1, at which two O are bonded to each other. Such a state can often take a further hole, so a higher charge may be stable.", "The chemical potentials rest on energies at 0 K in r²SCAN, by our DFT code, of the elements, the host and any competing phases, each relaxed within its symmetry and searched for lower magnetic states in small cells. Those phases were picked from lists of known and predicted crystals by earlier calculations and learned potentials' estimates, so one may have been missed. Unmeasured cells that seem to be only the host with a little of the guest weren't counted.", "Between the charges +1 and −1 this In's Bader charge changes by only 0.01 e, so the carriers that make that difference probably lie mostly on the host's atoms."], "on HSE06": ["Our DFT code then relaxed the perfect cell and three of the defect's structures in HSE06, on the same lattice. The perfect cell's atoms moved by up to 0.03 Å, which gained 0.16 eV, and the defect's structures were given the same moves beforehand. The valence-band top and the gap of 3.35 eV are HSE06's by our DFT code for the crystal's own cell, whose atoms were relaxed likewise, but on a k-mesh and with its symmetry kept. That widened the gap by 0.04 eV.", "The study in r²SCAN has these doubts. A hole traps itself beside it by 0.32 eV, and in the perfect crystal by perhaps 0.20 eV, so the defect hardly binds it, and the energy and levels at a charge of 0 aren't counted. The hybrid started only from its structures, so a level beside a charge of 0 isn't settled here either.", "At each structure's end our DFT code searched for a lower electronic state, with the net spin free. The atoms were held in that search, so it can miss a state that is lower only once they have moved. For the states that count it found none more than 0.03 eV lower.", "With r²SCAN, VASP also relaxed the states that are stable or nearly so in a larger supercell, of 130 atoms whose images lie 12.6 Å apart, and corrected them likewise. That changed their energies by −0.05 eV at +1, −0.04 eV at 0 and +0.03 eV at −1. HSE06 wasn't run in that cell, and its energies at those charges are given the same changes. Any other charge takes the change of the nearest one that was repeated without a trapped carrier. Where its own hole is spread and not trapped, that state takes the change of the one without it.", "As the Fermi level rises through the gap, the defect's charge seems to go from +1 to −1. (+1/−1) isn't settled, and came out 0.33 eV above the valence-band top and 3.02 eV below the conduction-band bottom. It takes more than one electron at once, but there the charge 0 lies 0.06 eV higher, so near that a negative U isn't shown.", "Counting from the valence-band top, the study from r²SCAN's energies, in HSE06's gap of 3.31 eV on r²SCAN's structure, has (+1/0) unsettled at 0.01 eV; (0/−1) at 0.32 eV. That study's energy at a charge of 0 isn't plain r²SCAN's, whose self-interaction tends to spread a carrier. The trapped hole's energy is taken from its orbital, as calculated in the same structure without that carrier. Not all of that study's levels are settled.", "At a charge of −1, it has 6 O at 2.13 to 2.24 Å, where Ti had 6 O at 1.77 to 2.34 Å.", "The defect's own relaxation in HSE06 gained 0.21 eV at +1, 0.05 eV at 0 and 0.03 eV at −1. With self-interaction taken out, the study in r²SCAN traps a hole 0.32 eV from the valence-band top, at a charge of 0. Methods can differ by half an eV or more on such a carrier, even on one structure.", "The following capture's numbers are only for information, and aren't settled, since one of its two states isn't counted as stable. At a charge of 0 the defect can capture an electron from the conduction-band bottom, which frees 3.08 eV. The atoms then move, by 2.0 amu^½ Å in mass-weighted distance, and give 0.82 eV to phonons, so the emission peaks at 2.26 eV. Of that relaxation, 0.17 eV is the correction for the cell's size, mostly for the ions' polarisation beyond it. The motion and its forces are only those within the cell. By the forces that set off that motion, the phonons' mean energy is 57 meV, and so the Huang–Rhys factor is 14. That makes the band 0.51 eV wide at half its height in the cold, and 0.57 eV at 300 K. The two states' parabolas cross 1.5 eV up, which is the classical barrier to capture without light. Any error in HSE06's gap passes into these energies. This capture is at the level (0/−1), 0.27 eV above the valence-band top and 3.08 eV below the conduction-band bottom. That isn't among the levels above, since the state at a charge of 0 misses being stable by 0.06 eV where it comes nearest. In that state, with one unpaired electron and 65% of the atoms' spin on one O, it has 6 O at 2.12 to 2.24 Å, where Ti had 6 O at 1.77 to 2.34 Å.", "In such a compound of Ti, HSE06's gap may be too wide as well as too narrow, and the levels' depths err with it."], "on DD-RSH-CAM": ["Our DFT code then relaxed the perfect cell and three of the defect's structures in DD-RSH-CAM, on the same lattice. The perfect cell's atoms moved by up to 0.04 Å, which gained 0.24 eV, and the defect's structures were given the same moves beforehand. The valence-band top and the gap of 4.31 eV are DD-RSH-CAM's by our DFT code for the crystal's own cell, whose atoms were relaxed likewise, but on a k-mesh and with its symmetry kept. That widened the gap by 0.05 eV. DD-RSH-CAM's share of exact exchange falls from 100% at short range to 18% at long range, which is the inverse of the crystal's electronic permittivity, and is half way between at 0.3 Å. Where a band edge is made of d levels whose shell isn't full, DD-RSH-CAM's gap can be far too wide: by 1 to 3 eV in the monoxides from MnO to NiO (Liu et al., 2020, J. Phys.: Condens. Matter 32, 015502). In our tests it is 0.7 eV too wide in TiO₂, whose shell is empty, and in LiCoO₂, whose cobalt has no moment, it is 6.5 eV where HSE06 gives 4.2.", "The study in r²SCAN has these doubts. A hole traps itself beside it by 0.32 eV, and in the perfect crystal by perhaps 0.20 eV, so the defect hardly binds it, and the energy and levels at a charge of 0 aren't counted. The hybrid started only from its structures, so a level beside a charge of 0 isn't settled here either.", "At each structure's end our DFT code searched for a lower electronic state, with the net spin free. The atoms were held in that search, so it can miss a state that is lower only once they have moved. For the states that count it found none more than 0.03 eV lower.", "With r²SCAN, VASP also relaxed the states that are stable or nearly so in a larger supercell, of 130 atoms whose images lie 12.6 Å apart, and corrected them likewise. That changed their energies by −0.05 eV at +1, −0.04 eV at 0 and +0.03 eV at −1. DD-RSH-CAM wasn't run in that cell, and its energies at those charges are given the same changes. Any other charge takes the change of the nearest one that was repeated without a trapped carrier. Where its own hole is spread and not trapped, that state takes the change of the one without it.", "As the Fermi level rises through the gap, the defect's charge seems to go from +1 to 0, then −1. (+1/0) isn't settled, and came out 0.82 eV above the valence-band top and 3.49 eV below the conduction-band bottom. (0/−1) isn't settled, and came out 0.99 eV above the valence-band top and 3.33 eV below the conduction-band bottom.", "Counting from the valence-band top, the study from r²SCAN's energies, in HSE06's gap of 3.3 eV, has (+1/0) unsettled at 0.01 eV; (0/−1) at 0.32 eV. That puts (0/−1) 2.99 eV below HSE06's conduction-band bottom. That study's energy at a charge of 0 isn't plain r²SCAN's, whose self-interaction tends to spread a carrier. The trapped hole's energy is taken from its orbital, as calculated in the same structure without that carrier. Not all of that study's levels are settled.", "At a charge of −1, it has 6 O at 2.12 to 2.24 Å, where Ti had 6 O at 1.76 to 2.35 Å. At a charge of 0, with one unpaired electron and 75% of the atoms' spin on one O, it has 6 O at 2.12 to 2.25 Å, where Ti had 6 O at 1.76 to 2.35 Å.", "The defect's own relaxation in DD-RSH-CAM gained 0.28 eV at +1, 0.13 eV at 0 and 0.05 eV at −1. With self-interaction taken out, the study in r²SCAN traps a hole 0.32 eV from the valence-band top, at a charge of 0. Methods can differ by half an eV or more on such a carrier, even on one structure.", "The following capture's numbers are only for information, and aren't settled, since its level isn't. At a charge of 0 the defect can capture an electron from the conduction-band bottom, which frees 3.33 eV. The atoms then move, by 2.3 amu^½ Å in mass-weighted distance, and give 1.07 eV to phonons, so the emission peaks at 2.26 eV. Of that relaxation, 0.16 eV is the correction for the cell's size, mostly for the ions' polarisation beyond it. The motion and its forces are only those within the cell. By the forces that set off that motion, the phonons' mean energy is 58 meV, and so the Huang–Rhys factor is 18. That makes the band 0.59 eV wide at half its height in the cold, and 0.65 eV at 300 K. The two states' parabolas cross 1.2 eV up, which is the classical barrier to capture without light. Any error in DD-RSH-CAM's gap passes into these energies.", "The search can miss holes that are trapped on separate anions, and the hybrid was given a further start for them only where its notes say so, on one choice of atoms. So a state with several holes may lie lower than any here, by some tenths of an eV or more, which would move or add levels on the valence band's side."]}, "run_times": ["HSE06 single point, with a search for lower states, in our DFT code, 2 runs (60 atoms): 85 to 219 s each on 8 vCPUs (AMD EPYC).", "HSE06 relaxation, with a search for lower states, in our DFT code, 4 runs (60 atoms): 163 to 1,631 s each on 8 vCPUs (AMD EPYC, Intel Xeon).", "HSE06 band edges of the host in our DFT code (5 atoms): 8 s on 16 vCPUs (AMD EPYC).", "HSE06 relaxation of the host's own cell in our DFT code (5 atoms): 14 s on 8 vCPUs (AMD EPYC).", "HSE06 band edges of the host in our DFT code (5 atoms): 40 s on 8 vCPUs (Intel Xeon).", "DD-RSH-CAM single point, with a search for lower states, in our DFT code, 2 runs (60 atoms): 129 to 339 s each on 8 vCPUs (AMD EPYC).", "DD-RSH-CAM relaxation, with a search for lower states, in our DFT code, 4 runs (60 atoms): 299 to 1,642 s each on 8 vCPUs (AMD EPYC, Intel Xeon).", "DD-RSH-CAM band edges of the host in our DFT code (5 atoms): 9 s on 16 vCPUs (AMD EPYC).", "DD-RSH-CAM relaxation of the host's own cell in our DFT code (5 atoms): 21 s on 8 vCPUs (AMD EPYC).", "DD-RSH-CAM band edges of the host in our DFT code (5 atoms): 21 s on 8 vCPUs (AMD EPYC).", "HSE06 single point of a reference in our DFT code, 2 runs (1 to 2 atoms): 26 to 37 s each on 8 vCPUs (AMD EPYC).", "r²SCAN single point, with a search for lower states, in our DFT code, 4 runs (60 atoms): 29 to 500 s each on 8 vCPUs (AMD EPYC, Intel Xeon).", "r²SCAN single point of a reference in our DFT code, 2 runs (1 to 2 atoms): 4 to 6 s each on 8 vCPUs (AMD EPYC)."]}